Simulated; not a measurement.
{"formula": "MgTaRhIr", "space_group": "I-4m2", "property": "electric field gradients and quadrupole couplings", "method": {"name": "r²SCAN", "program": "dft", "known_error": "These runs use's own PAW data, which differ from the ground state's."}, "notes": ["The gradients are for atoms at rest. Vzz is the tensor's principal value of largest size. A coupling is the size of eQVzz/h, for the isotope's tabulated quadrupole moment Q (Stone, IAEA, INDC(NDS)-0833, 2021).", "Spin–orbit coupling is left out, which can move the gradients at and beside Ta and Ir. In our tests it moved some heavy elements' by next to nothing, and Bi's in Bi₂Se₃ by over half."], "caution": "Some of these results are doubtful; see the notes after them.", "values": {"sites": {"Mg": {"Vzz_1e21_V_per_m2": 0.11, "asymmetry": 0.0, "isotope": "25Mg", "quadrupole_coupling_size_MHz": 0.527, "highest_NQR_line_MHz": 0.158}, "Ta": {"Vzz_1e21_V_per_m2": -2.71, "asymmetry": 0.0, "isotope": "181Ta", "quadrupole_coupling_size_MHz": 207, "highest_NQR_line_MHz": 44.4}, "Rh": {"Vzz_1e21_V_per_m2": -0.13, "asymmetry": 0.0}, "Ir": {"Vzz_1e21_V_per_m2": 4.64, "asymmetry": 0.0, "Vzz_axis": "along c", "isotope": "191Ir", "quadrupole_coupling_size_MHz": 91.6, "highest_NQR_line_MHz": 45.8}}}, "structure": {"cell": {"a": 4.239, "c": 6.81}, "sites": [["Mg", "2a", 0, 0, 0], ["Ta", "2b", 0, 0, 0.5], ["Rh", "2c", 0, 0.5, 0.25], ["Ir", "2d", 0, 0.5, 0.75]], "relaxed_in": "r²SCAN", "starting_structure": "a calculated one from the Open Quantum Materials Database"}, "ground_state": {"method": "r²SCAN", "program": "dft", "energy_above_hull_meV_per_atom": 3, "magnetic_order": "none"}, "notes_on_the_results": {"notes": ["By Löwdin's projections in the DFT code, Ir's d orbitals hold 8.15 electrons, and dxy + dx²−y² − (dxz + dyz)/2 − dz² is −0.07, with z along the axis of Vzz. These counts move charge from anions to cations, so they compare only between sites with like neighbours, and to about 0.03 electron. A positive imbalance makes Vzz more positive, but uneven p orbitals, which aren't counted, often outweigh it.", "The gradient at Ir is less sure than the known error says.", "At Mg, Ta and Rh, a coarser mesh of k-points may change the gradient by up to a quarter, or by 0.04 × 10²¹ V/m² where it is small."]}, "run_times": {"this_property": ["r²SCAN single point with electric field gradients (4 atoms, 26×26×26 k-mesh): 4.4 min on 4 vCPUs (Intel Xeon).", "r²SCAN single point with electric field gradients on a coarser k-mesh as a check (4 atoms, 19×19×19 k-mesh): 88 s on 4 vCPUs (Intel Xeon).", "r²SCAN single point (4 atoms, 3,456 k-points): 19 s on 4 vCPUs (AMD EPYC).", "Together these used 25 vCPU-minutes."]}}